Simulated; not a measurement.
{"formula": "La2Ti3O9", "space_group": "P-1", "property": "spin–orbit splittings at the band edges", "method": {"name": "r²SCAN with spin–orbit coupling", "program": "dft", "known_error": "In our tests on 11 semiconductors with no atom heavier than tellurium, r²SCAN's split-off energies were typically 5% under the measured ones (in Carrier and Wei, arXiv:cond-mat/0403409), while its gaps are usually too narrow, and its spin splittings have had only one test against measurement (Sakano et al., arXiv:1205.3005)."}, "notes": ["The bands, and so the gap, were made self-consistent with spin–orbit coupling, with no atom moved.", "The crystal has an inversion, which with time reversal keeps every level twofold, so no band's spins are split.", "Coordinates of k are in the reciprocal axes of the conventional cell.", "The remaining notes are on the crystal's structure and ground state.", "In a wide-gap oxide of Ti, V, Nb, Ta, Mo or W, the gap in r²SCAN is typically 0 to 15% below the measured edge of absorption, by our tests."], "caution": "The crystal's structure or ground state is in some doubt; see the notes after the results.", "values": {"r²SCAN_gap_without_the_coupling_eV": 3.07, "r²SCAN_gap_with_the_coupling_eV": 3.07, "valence_top_at": "near k = (0, 0.17, 0.42)", "conduction_bottom_at": "zone-boundary point k = (0, 0.5, −0.5)", "valence_spin_splitting_meV": 0, "valence_spin_splitting_coefficient_α_eV_Å": 0, "conduction_spin_splitting_meV": 0, "conduction_spin_splitting_coefficient_α_eV_Å": 0}, "structure": {"cell": {"a": 5.839, "b": 7.977, "c": 8.858, "alpha": 108.43, "beta": 107.52, "gamma": 90.92}, "sites": [["La", "2i", 0.1206, 0.1924, 0.2147], ["La", "2i", 0.1937, 0.8171, 0.4193], ["Ti", "2i", 0.2378, 0.5218, 0.0058], ["Ti", "2i", 0.343, 0.4946, 0.6566], ["Ti", "2i", 0.424, 0.078, 0.8505], ["O", "2i", 0.005, 0.6703, 0.0555], ["O", "2i", 0.1191, 0.0055, 0.6908], ["O", "2i", 0.1572, 0.5655, 0.7953], ["O", "2i", 0.1448, 0.3072, 0.4988], ["O", "2i", 0.286, 0.9958, 0.0018], ["O", "2i", 0.3457, 0.5408, 0.2395], ["O", "2i", 0.4222, 0.6771, 0.6017], ["O", "2i", 0.4217, 0.9757, 0.3115], ["O", "2i", 0.4449, 0.3241, 0.9324]], "relaxed_in": "r²SCAN", "starting_structure": "a calculated one from the Materials Project"}, "ground_state": {"method": "r²SCAN", "program": "dft", "energy_above_hull_meV_per_atom": 46, "magnetic_order": "none"}, "notes_on_the_results": {"notes": ["Without the coupling, neither edge is a threefold level that lies clear of the other bands, so no split-off energy is given.", "The remaining notes are on the crystal's structure and ground state.", "Another structure of this formula, one from the Materials Project in space group C2, lies 16 meV per atom below the crystal."]}, "run_times": {"this_property": ["r²SCAN+SOC single point with band energies (28 atoms, 36 k-points, with a search for the band edges over many further k-points): 41 s on 16 vCPUs (AMD EPYC)."]}}